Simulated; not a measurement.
{"formula": "AgAlO2", "space_group": "P6_3/mmc", "property": "lattice thermal conductivity", "of": {"temperature_K": 300}, "method": {"name": "the phonons' Boltzmann equation with three-phonon, four-phonon and isotope scattering, and wave-like tunnelling between branches, on forces from r²SCAN", "program": "The DFT code, phono3py 4.13 and FourPhonon 1.3, with our own scripts for the force constants", "known_error": "In our test of r²SCAN near 300 K on 44 crystals that are bonded in three dimensions, it lay typically 13% above single crystals' measured values and 50% above polycrystals', and one in ten was off by a factor of 2."}, "notes": ["The crystal is taken as perfectly ordered, and any mixing of its elements on one kind of site, as in a solid solution, would usually lower the conductivity, and greatly if their masses differ widely.", "The conductivity is a mean over directions, for the perfect lattice as it is at 0 K, whether or not that survives to this temperature.", "The force constants were fitted to the forces in 78 randomly displaced supercells, with Born charges found by perturbation theory with r²SCAN.", "The strongest bonds set the cubic forces' share, which says little of a loosely held atom.", "The carriers' medians are weighted by the heat that each mode carries, and that of the free path needn't be the product of the other two. These medians follow whichever modes still carry the heat, so more scattering can raise them.", "Branches are counted from the lowest at each wavevector.", "The phonons' mesh has 1,445 wavevectors, and a listed mode's share of the heat is that of all its equivalent wavevectors together. The modes nearest Γ also stand for the longer waves that the mesh misses, so their shares, and those of the lowest frequencies, depend on the mesh.", "The grains' walls are taken to scatter every phonon.", "Wavevectors q are in the reciprocal axes of the conventional cell.", "The remaining notes are on the crystal's structure and ground state.", "r²SCAN puts Cu's and Ag's filled d levels too high, so such a compound's gap is typically 0.8 to 1.5 eV too narrow, and can close."], "values": {"conductivity_W_per_m_K": 43, "conductivity_by_axis_W_per_m_K": {"a": 46, "b": 46, "c": 38}, "isotopically_pure_conductivity_W_per_m_K": 44, "conductivity_in_100_nm_grains_W_per_m_K": 27, "lattice_thermal_diffusivity_mm2_per_s": 16, "isochoric_heat_capacity_MJ_per_m3_K": 2.76, "heat_carriers": {"median_free_path_nm": 44, "median_speed_km_per_s": 5.1, "median_lifetime_ps": 12, "percent_of_heat_capacity_that_carries_half_the_heat": 5.3}, "frequency_below_which_heat_is_carried_cm-1": {"50%": 124, "90%": 389}, "percent_of_heat_by_frequency_cm-1": {"0 to 50": 8, "50 to 100": 29, "100 to 150": 23, "150 to 200": 9, "200 to 250": 6, "250 to 300": 6, "300 to 350": 4, "350 to 400": 7, "400 to 450": 4, "over 450": 3}, "percent_of_heat_by_branch": {"1": 6, "2": 10, "3": 9, "4": 7, "5": 10, "6": 9, "7 to 24": 49}, "modes_that_carry_the_most_heat": [{"branch": 6, "at": "q = (1/17, 0, 2/5)", "equivalent_wavevectors": 12, "frequency_cm-1": 96, "speed_km_per_s": 7.8, "lifetime_ps": 42, "percent_of_heat": 2.7}, {"branch": 5, "at": "q = (0, 0, 1/5)", "equivalent_wavevectors": 2, "frequency_cm-1": 49, "speed_km_per_s": 8.9, "lifetime_ps": 130, "percent_of_heat": 2.0}, {"branch": 2, "at": "q = (1/17, 1/17, 1/5)", "equivalent_wavevectors": 12, "frequency_cm-1": 52, "speed_km_per_s": 6.5, "lifetime_ps": 40, "percent_of_heat": 1.9}, {"branch": 7, "at": "q = (1/17, 0, 1/5)", "equivalent_wavevectors": 12, "frequency_cm-1": 100, "speed_km_per_s": 8.3, "lifetime_ps": 20, "percent_of_heat": 1.4}, {"branch": 2, "at": "q = (2/17, 1/17, 1/5)", "equivalent_wavevectors": 24, "frequency_cm-1": 63, "speed_km_per_s": 5.3, "lifetime_ps": 24, "percent_of_heat": 1.4}, {"branch": 2, "at": "q = (2/17, 0, 1/5)", "equivalent_wavevectors": 12, "frequency_cm-1": 55, "speed_km_per_s": 6.3, "lifetime_ps": 32, "percent_of_heat": 1.4}, {"branch": 5, "at": "q = (1/17, 1/17, 2/5)", "equivalent_wavevectors": 12, "frequency_cm-1": 98, "speed_km_per_s": 7.2, "lifetime_ps": 24, "percent_of_heat": 1.2}, {"branch": 4, "at": "q = (1/17, 0, 1/5)", "equivalent_wavevectors": 12, "frequency_cm-1": 55, "speed_km_per_s": 5.6, "lifetime_ps": 26, "percent_of_heat": 1.2}], "heat_capacity_weighted_anharmonic_linewidth_percent_of_frequency": 0.84, "cubic_forces_at_classical_thermal_displacements_percent_of_harmonic": 15, "four_phonon_percent_of_heat_carrying_phonons_scattering": 12, "tunnelling_percent_of_conductivity": 0}, "structure": {"cell": {"a": 2.88, "c": 12.26}, "sites": [["Ag", "2c", "1/3", "2/3", 0.25], ["Al", "2a", 0, 0, 0], ["O", "4f", "1/3", "2/3", 0.0779]], "relaxed_in": "r²SCAN", "starting_structure": "a measured one from the Crystallography Open Database"}, "ground_state": {"method": "r²SCAN", "program": "dft", "energy_above_hull_meV_per_atom": 0, "magnetic_order": "none"}, "notes_on_the_results": {"notes": ["The conductivity would be 25% higher without four-phonon scattering, and 5% lower in the relaxation-time approximation. The rise without four-phonon scattering is more than those collisions' share suggests, partly since it rests on modes with little other scattering, which are sampled coarsely.", "Our own correction for the longest sound waves, which phono3py's mesh samples poorly, gives 3% of the conductivity.", "A separate calculation of its harmonic spectrum, by frozen waves, found no imaginary mode at its own wavevectors."]}, "run_times": {"this_property": ["Drawing of randomly displaced supercells: 1 s on 4 vCPUs (AMD EPYC).", "r²SCAN single point, 44 runs: from 7 s (24 atoms, 50 k-points) to 14 s (40 atoms, 24 k-points) on 16 vCPUs (AMD EPYC), summing to 8.2 min.", "r²SCAN single point, 38 runs: from 12 s (24 atoms, 32 k-points) to 26 s (32 atoms, 24 k-points) on 4 vCPUs (AMD EPYC), summing to 13 min.", "r²SCAN DFPT permittivity and Born charges with their ground state (8 atoms, 300 k-points, 300-point k-mesh for the density and further k-points of its own for the field's response): 9 s on 16 vCPUs (AMD EPYC).", "phono3py and FourPhonon, phonon Boltzmann transport with three-phonon scattering and randomly sampled four-phonon processes, after a fit of force constants to given forces (8 atoms, 1,445 three-phonon q-points): 2.9 min on 16 vCPUs (AMD EPYC).", "Together these used 3.9 vCPU-hours."]}}